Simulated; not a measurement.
{"formula": "Mg4TeSe3", "space_group": "R3m", "property": "point defect", "of": {"defect": "N on Se's site", "site": ["Se", "3a", 0, 0, 0.0611]}, "method": {"name": "r²SCAN+rVV10 supercell at one k-point, searched from several starting structures in PBEsol, corrected for its size, and set against HSE06's band edges", "program": "VASP 6.6.1, with our DFT code for the band edges and the permittivity, and pydefect 0.10.1 for the correction", "known_error": "Twenty-four acceptors' levels were 0.26 eV from measured ones on average, and mostly too deep; formation energies were 0.5 eV off for Schottky and Frenkel pairs, nearly all in halides, and a like calculation of neutral oxygen vacancies was 0.8 eV off."}, "notes": ["The remaining notes are on the crystal's structure and ground state.", "The gap in r²SCAN+rVV10 is typically 20 to 30% too narrow, by our tests.", "With spin–orbit coupling a gap in r²SCAN+rVV10 is usually too narrow, so it needn't be nearer the real one than the gap without."], "caution": "Some of these results are doubtful; see the notes after them.", "values": {"host_band_gap_eV": 2.46, "stable_charges": [0, -1], "transition_levels": [{"charges": "0/-1", "above_valence_band_eV": 0.14, "below_conduction_band_eV": 2.31, "kind": "probably a shallow acceptor"}], "formation_energy_with_fermi_level_at_valence_band_top_eV": {"0": 2.2, "-1": 2.34}, "formation_energy_with_fermi_level_in_mid_gap_eV": 1.12, "growth_for_these_energies": {"favours_the_defect": "most", "chemical_potentials_from_elements_at_0_K_eV": {"N": -1.03, "Se": -2.03}, "in_equilibrium_with": ["the phases into which the crystal would decompose, in its place", "N₂ gas at 1000 K and 1 bar", "solid MgSe from the Materials Project", "solid Mg₃N₂ from the Materials Project"]}, "unpaired_electrons": {"0": 1, "-1": 0}}, "structure": {"cell": {"a": 4.278, "c": 42.023}, "sites": [["Mg", "3a", 0, 0, 0], ["Mg", "3a", 0, 0, 0.2403], ["Mg", "3a", 0, 0, 0.4936], ["Mg", "3a", 0, 0, 0.7467], ["Te", "3a", 0, 0, 0.3065], ["Se", "3a", 0, 0, 0.0611], ["Se", "3a", 0, 0, 0.5547], ["Se", "3a", 0, 0, 0.8078]], "relaxed_in": "r²SCAN+rVV10", "starting_structure": "a calculated one, made by putting other elements into a structure from the Materials Project or the Crystallography Open Database and relaxing it with the learned potential PET-OMat"}, "ground_state": {"method": "r²SCAN+rVV10", "program": "our DFT code", "energy_above_hull_meV_per_atom": 37, "magnetic_order": "none"}, "notes_on_the_results": {"notes": ["Charges from +1 to −1 were calculated, in a supercell of 56 atoms whose images lie 11.3 Å apart. There, at one mean-value k-point, away from Γ, VASP relaxed twelve defect structures with PBEsol, and then, with r²SCAN+rVV10, the best at each charge that the defect held. A relaxation stops, often at its first step in the second functional, once it is predicted to gain under 4 meV more in the first or 8 meV in the second, and that gain is counted. One that runs out of steps may have up to 50 meV left. The size correction (after Kumagai and Oba) uses a static permittivity of 6.9. Of three sites it is on the one that is lowest at a charge of −1, by 0.03 and 0.06 eV in PBEsol. Its other charges were started only there, and on another site its levels may differ.", "Aligned by the mean electrostatic potential, HSE06's valence-band top lies 0.28 eV below r²SCAN+rVV10's, and its conduction-band bottom 0.03 eV above r²SCAN+rVV10's, whose gap is 2.15 eV with the supercell's settings. These values leave out spin–orbit coupling, which narrows the ground state's gap by 0.27 eV. Unless it is said below, a deep level stays put while those edges move, so its depth changes by that edge's shift.", "At a charge of 0 the hole has a wide orbital made of the band's own states, so that hole's energy is counted from the valence-band top, and moves with it from r²SCAN to HSE06.", "At a charge of −1, it has 4 Mg at 2.03 to 2.06 Å, where Se had 4 Mg at 2.57 to 2.60 Å. At a charge of 0, with one unpaired electron and 88% of the atoms' spin on six Te, it has 4 Mg at 1.99 to 2.05 Å, where Se had 4 Mg at 2.57 to 2.60 Å.", "These energies put the crystal 37 meV per atom above its competing phases of other formulas, so it is taken as level with them, which narrows the chemical potentials' range or fixes them.", "With the Fermi level at the valence-band top, the formation energy is 3.63 eV at a charge of +1. By these runs that charge is never stable, and in a larger cell the defect may not keep it.", "N₂ is taken as no richer than at 1000 K and 1 bar, and all else is at 0 K. With the Fermi level less than 0.11 eV below the conduction-band bottom its energy is below zero, so it would form until it had pushed the Fermi level back.", "The level (0/−1) is probably shallow, since nearly all of its depth is the correction for the cell's size. Only the nearest neighbours are listed, so longer bonds may be left out. HSE06 often makes so wide a gap too narrow, by a few tenths of an eV or, in the widest, by over 2 eV, so levels may lie further from one edge or both than is given, and one just inside the true gap may be missed. The edges' error also passes into the formation energies of charged states, and of those with a shallow or localised carrier."]}, "run_times": {"this_property": ["Our DFT code, r²SCAN single point, 2 runs (8 atoms): 5 s (49 k-points) and 6 s (196 k-points) on 4 vCPUs (AMD EPYC 9R45).", "Our DFT code, r²SCAN single point with band energies, 3 runs (8 atoms): from 6 s (49 k-points, bands at 8 k-points) to 15 s (49 k-points, bands at 41 k-points) on 4 vCPUs, summing to 30 s.", "Our DFT code, HSE06 single point with band energies (8 atoms, 49 k-points, bands at 1 k-point): 48 s on 16 vCPUs (Intel Xeon).", "Our DFT code, r²SCAN DFPT Γ-point phonons, permittivity and Born charges with their ground state (8 atoms, 100 k-points, further k-points of its own for the field's response): 5 s on one H100 GPU.", "pydefect, finite-size charge corrections, 11 runs: 2 to 3 s each on 4 vCPUs, summing to 26 s.", "Its runs, timed or not, include those on the perfect crystal, and any on an element, but not those behind its hull of competing phases."]}}